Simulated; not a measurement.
{"formula": "Nb14RhPt", "space_group": "Cmmm", "property": "orbital make-up of the electronic states", "method": {"name": "r²SCAN, with Löwdin's projections of the states", "program": "our DFT code", "known_error": "In our tests on 61 crystals, our DFT code and VASP agreed within 0.05 eV on a centre and 1 point on a share nine times in ten, but another choice of orbitals often changes a share by 10 to 60% of itself, and typically moves a centre by 0.1 eV, or by 0.3 for an early metal's d and 0.7 for a metal's p."}, "notes": ["Our DFT code projects the states on free atoms' orbitals, made orthogonal by Löwdin's method, and our own script averages over energy, so counts and shares are approximate.", "A shell's centre is the mean energy of the middle 80% of its filled states, over all its element's atoms, and its marks are the means around their 10% and 90% points. Its count includes its share of the bonds, so a formally empty shell has one too.", "Energies are from the Fermi level, and states are counted down to −12 eV, or −17 for Nb 4d. A shell may have gaps between its marks, so its centre is a mean and needn't be a level. Weight in a distant band can pull a mark far out, and the centre too.", "Densities of states are of both spins, and are converged to about 5%, except beside narrow peaks and in dips. Those at the Fermi level are averaged over about 0.1 eV, so beside a steep edge they take in its tail.", "The rest of the states lies in shells that aren't named, such as most elements' outer s, or in no orbital, as between the atoms. Most metals' empty p shells aren't projected on, so their neighbours' counts and shares take in part of that weight.", "These states are calculated without spin–orbit coupling, which would split Pt 5d."], "values": {"filled_shells": {"Nb 4d": {"electrons_per_atom": 4.2, "centre_eV": -1.86, "lower_mark_eV": -3.9, "upper_mark_eV": -0.4}, "Rh 4d": {"electrons_per_atom": 8.2, "centre_eV": -3.21, "lower_mark_eV": -4.3, "upper_mark_eV": -1.3}, "Pt 5d": {"electrons_per_atom": 8.7, "centre_eV": -4.41, "lower_mark_eV": -5.0, "upper_mark_eV": -2.1}}, "states_at_the_fermi_level_per_eV_per_atom": 0.82, "mean_states_per_eV_per_atom_in_ranges_from_the_fermi_level": {"−1.5 to 0 eV": 1.23, "−0.3 to 0 eV": 0.95, "0 to 0.3 eV": 0.74, "0 to 1.5 eV": 0.75}, "shares_at_the_fermi_level_percent": {"Nb 4d": 81, "Rh 4d": 3, "Pt 5d": 2, "the rest": 14}, "states_at_the_fermi_level_per_eV_per_atom_of_its_element": {"Nb 4d": 0.76, "Rh 4d": 0.39, "Pt 5d": 0.27}}, "structure": {"cell": {"a": 6.608, "b": 9.301, "c": 9.101}, "sites": [["Nb", "2a", 0, 0, 0], ["Nb", "2b", 0.5, 0, 0], ["Nb", "4e", 0.25, 0.25, 0], ["Nb", "4f", 0.25, 0.25, 0.5], ["Nb", "8n", 0, 0.249, 0.2556], ["Nb", "8o", 0.2535, 0, 0.2549], ["Rh", "2c", 0.5, 0, 0.5], ["Pt", "2d", 0, 0, 0.5]], "relaxed_in": "r²SCAN", "starting_structure": "a calculated one from the Alexandria database"}, "ground_state": {"method": "r²SCAN", "program": "our DFT code", "energy_above_hull_meV_per_atom": 35, "magnetic_order": "none"}, "notes_on_the_results": {"notes": ["Within 1.5 eV of the Fermi level the density of states, per eV and atom and averaged over about 0.1 eV, is highest (1.45) at −0.50 eV. Within 1.5 eV of the Fermi level it is lowest (0.55) at +1.15 eV."]}, "run_times": {"this_property": ["Our DFT code, r²SCAN single point with density of states (16 atoms, 196 k-points, 1,152-point k-mesh for the density of states): 2.1 min on 16 vCPUs (Intel Xeon)."]}}